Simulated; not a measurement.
{"formula": "ZrRh3", "space_group": "Pm-3m", "property": "relaxed structure and ground state", "method": {"name": "SCAN", "program": "VASP 6.6.1", "in_general": "The crystal is relaxed with density functional theory in VASP, a plane-wave PAW code, using SCAN, a meta-GGA functional, with spin. DFT starts from a learned potential's guess (PET-MAD or PET-OMat) where that lies near the starting structure, and from the starting structure too where the guess goes far. A few collinear magnetic orders are tried wherever a moment survives, and the relaxation keeps the starting symmetry unless such an order lowers it. All this is at 0 K, for perfectly ordered crystals, without zero-point energy, spin–orbit coupling, a Hubbard U or long-range dispersion forces. VASP gives the energies, forces and stresses, and our own optimiser moves the atoms and the cell, with the stress corrected for the finite cutoff."}, "structure": {"cell": {"a": 3.918}, "sites": [["Zr", "1a", 0, 0, 0], ["Rh", "3c", 0, 0.5, 0.5]], "relaxed_in": "SCAN", "starting_structure": "a measured one from the Crystallography Open Database", "before_relaxation": {"space_group": "Pm-3m", "cell": {"a": 3.92}, "sites": [["Zr", "1a", 0, 0, 0], ["Rh", "3c", 0, 0.5, 0.5]]}}, "values": {"volume_Å3_per_atom": 15.04, "density_g_per_cm3": 11.04, "formation_energy_eV_per_atom": -0.774, "band_gap_eV": 0.0, "magnetic_order": "none"}, "measured": ["Measured at an unlisted temperature: a = 3.920 Å (Institute of Physics Conference Series 37, 85, 1978; COD 1539035). The relaxed volume is 0.1% smaller."], "notes_on_the_results": {"notes": ["Relaxed ZrRh₃: space group Pm-3m, 4 atoms in the primitive cell, 15.04 Å³ per atom, 11.04 g/cm³", "Neighbours: Zr has 12 Rh at 2.77 Å [cuboctahedron]. Rh has 4 Zr at 2.77 Å and 8 Rh at 2.77 Å [cuboctahedron]. The shortest Zr–Zr distance is 3.92 Å.", "Formation energy: −0.774 eV per atom, from ω-Zr (space group P6/mmm; SCAN puts this form 15 meV per atom lower than hcp Zr) and fcc Rh (space group Fm-3m).", "Magnetism: no moments. No lower state came from starting with parallel spins.", "Band gap (SCAN): none, so it is a metal. The density of states at the Fermi level, averaged over about 0.1 eV, is 0.77 per eV per atom."]}, "run_times": {"this_calculation": ["VASP, SCAN single point, 3 runs (4 atoms, light settings): from 43 s (500 k-points) to 8.4 min (500 k-points, spin-polarised) on 4 vCPUs (AMD EPYC), summing to 11 min.", "The learned potential PET-OMat, finite-difference Hessian to precondition DFT's relaxation, 2 runs (4 atoms): 9 to 14 s each on 4 vCPUs (Intel Xeon).", "VASP, SCAN relaxation (4 atoms, 500 k-points, 3 steps): 1.8 min on 4 vCPUs (AMD EPYC).", "VASP, SCAN relaxation (4 atoms, 2,048 k-points, 3 steps): 2.1 min on 16 vCPUs (AMD EPYC).", "VASP, SCAN single point with band energies (4 atoms, 686 k-points, bands at 85 k-points): 2.0 min on 4 vCPUs (AMD EPYC).", "Together these used 92 vCPU-minutes."]}}